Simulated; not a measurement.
{"formula": "Pd2PtSe4", "space_group": "Imma", "property": "electric field gradients and quadrupole couplings", "method": {"name": "r²SCAN", "program": "dft", "known_error": "In our tests on 74 crystals, 83 quadrupole couplings of various elements lay typically 10% from the measured ones, and within 25% four times in five, though small ones can be far off."}, "notes": ["The gradients are for atoms at rest. Vzz is the tensor's principal value of largest size. A site's number counts its element's sites in the structure's order.", "Spin–orbit coupling is left out, which can move the gradients at and beside Pt. In our tests it moved some heavy elements' by next to nothing, and Bi's in Bi₂Se₃ by over half."], "structure": {"cell": {"a": 7.456, "b": 7.47, "c": 10.551}, "sites": [["Pd", "4c", 0.25, 0.25, 0.25], ["Pd", "4e", 0, 0.25, 0.6265], ["Pt", "4a", 0, 0, 0], ["Se", "8h", 0, 0.0204, 0.2387], ["Se", "8i", 0.2276, 0.25, 0.0099]], "relaxed_in": "r²SCAN", "starting_structure": "a calculated one from the Alexandria database"}, "values": {"sites": {"Pd1": {"Vzz_1e21_V_per_m2": null}, "Pd2": {"Vzz_1e21_V_per_m2": null}, "Pt": {"Vzz_1e21_V_per_m2": null}, "Se1": {"Vzz_1e21_V_per_m2": 3.87, "asymmetry": 0.72, "Vzz_axis": "towards a neighbouring Pt"}, "Se2": {"Vzz_1e21_V_per_m2": -3.99, "asymmetry": 0.63, "Vzz_axis": "towards a neighbouring Pd"}}}, "ground_state": {"method": "r²SCAN", "program": "dft", "energy_above_hull_meV_per_atom": 56, "magnetic_order": "none"}, "notes_on_the_results": {"notes": ["In 10²¹ V/m², Vzz comes out as −3.02 (asymmetry 0.27) at Pd1, +0.07 (asymmetry 0.47) at Pd2 and −7.72 (asymmetry 0.24) at Pt. That isn't given as a value, since it's what is left of large parts that cancel, on which our codes have disagreed.", "By Löwdin's projections, Se1's p orbital along the axis of Vzz holds 1.43 electrons, and the two across it 1.46 each on average; Se2's p orbital along the axis of Vzz holds 1.47 electrons, and the two across it 1.43 each on average. These counts move charge from anions to cations, so they compare only between sites with like neighbours, and to about 0.03 electron. In our tests an imbalance of under 0.2 electron followed the gradient poorly."]}, "run_times": {"this_property": ["r²SCAN single point with electric field gradients, 2 runs (14 atoms): 22 s (300 k-points) and 33 s (9×9×9 k-mesh) on 16 vCPUs (Intel Xeon).", "r²SCAN single point (14 atoms, 300 k-points): 17 s on 16 vCPUs (AMD EPYC).", "Together these used 19 vCPU-minutes."]}}